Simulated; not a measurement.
{"formula": "ZnAs2", "space_group": "P2_1/c", "property": "an insulator's band gap by Slater's half-occupation idea, a semilocal stand-in for GW", "method": {"name": "the DFT-1/2 method, starting from the crystal as relaxed in r²SCAN", "program": "VASP 6.6.1; Quantum ESPRESSO 7.5 for the free atoms' tabulated potentials", "run_in": "PBEsol-1/2", "in_general": "Ferreira, Marques and Teles's method (2008) adds to PBEsol the change in an atom's potential on losing half an electron, cut off to give the widest gap. It is self-consistent, without spin–orbit coupling. Against Tran and Blaha's measured gaps (2017), ours average 0.3 eV too wide for 32 semiconductors (at worst 1.0), and too narrow for five wide-gap oxides (0.5), seven wide-gap halides (1.0), and copper(I) oxide and halides (0.9). Quantum ESPRESSO's atomic code gives that change in the potential, and VASP the levels. Our own scripts trim the change, add it to the PAW data, choose the shells and radii, and find the band edges.", "caveats": ["Its base functional and its rule for d shells were kept here partly because the alternatives overshot measured gaps further, and this crystal may have been among those compared."]}, "values": {"band_gap_in_PBEsol-1/2_in_eV": 0.52, "excess_of_the_least_direct_gap_over_the_band_gap_in_PBEsol-1/2_in_eV": 0}, "structure": {"cell": {"a": 9.274, "b": 7.69, "c": 8.015, "beta": 102.48}, "sites": [["Zn", "4e", 0.0817, 0.2493, 0.3946], ["Zn", "4e", 0.3888, 0.6002, 0.2232], ["As", "4e", 0.067, 0.7442, 0.8924], ["As", "4e", 0.2377, 0.5127, 0.4329], ["As", "4e", 0.2434, 0.5082, 0.9364], ["As", "4e", 0.3852, 0.5759, 0.7194]], "relaxed_in": "r²SCAN", "starting_structure": "a measured one from the Crystallography Open Database"}, "notes_on_the_results": {"notes": ["Band gap in PBEsol-1/2, by VASP, on the structure that r²SCAN gave: 0.52 eV, direct, at Γ.", "In plain PBEsol, the valence top's projection on the atoms' orbitals is 73% As p and 15% Zn p. A quarter of an electron was taken from As 4p, since its atoms are bonded to corrected atoms and share the hole with them.", "The radius was scanned on a coarser k-mesh, where plain PBEsol gives a gap of 0.21 eV. With As 4p's potential cut off at 1.76, 2.06 and 2.41 Å, the gap is 0.48, 0.51 and 0.40 eV, so 1.97 Å was taken, at the peak of a curve through those.", "With the correction, the projection is 72% As p and 15% Zn p at the valence top, and 41% As p, 34% As s and 10% Zn s at the conduction bottom.", "Band gap in r²SCAN itself, by our DFT code in the ground state: 0.52 eV, direct, at Γ."]}, "run_times": {"this_calculation": ["VASP, PBEsol-1/2 ground state and band-edge search, with the coarser runs that choose the correction (24 atoms, 36 k-points): 18 min on 16 vCPUs (AMD EPYC)."]}}